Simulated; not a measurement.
{"formula": "BiSnSe", "space_group": "Cm", "property": "Mössbauer parameters", "of": {"nucleus": "119Sn"}, "method": {"name": "r²SCAN+rVV10", "program": "dft", "known_error": "These runs use's own PAW data, which differ from the ground state's."}, "notes": ["The parameters are for atoms at rest. Velocities are for the γ ray of 23.87 keV. The splitting has the sign of eQVzz, for the excited level's tabulated quadrupole moment Q of −132 mb (Stone, IAEA, INDC(NDS)-0833, 2021). A site's number counts its element's sites in the structure's order.", "The isomer shift is against CaSnO₃ or SnO₂, from the density at the nucleus by a straight line that is fitted to the measured shifts of 27 sites. How well it ranks similar crystals hasn't been tested.", "Spin–orbit coupling is left out, which can move the gradients at and beside Bi and Sn. In our tests it moved some heavy elements' by next to nothing, and Bi's in Bi₂Se₃ by over half."], "caution": "The crystal's structure or ground state is in some doubt; see the notes after the results.", "values": {"sites": {"Sn1": {"isomer_shift_mm_per_s": 3.24, "quadrupole_splitting_mm_per_s": 1.3, "Vzz_1e21_V_per_m2": -15.7, "asymmetry": 0.14, "Vzz_axis": "along c (towards a neighbouring Bi)"}, "Sn2": {"isomer_shift_mm_per_s": 3.22, "quadrupole_splitting_mm_per_s": 0.79, "Vzz_1e21_V_per_m2": -9.51, "asymmetry": 0.22, "Vzz_axis": "at 37° to its shortest bond (to Se)"}}, "mean_isomer_shift_mm_per_s": 3.23}, "structure": {"cell": {"a": 14.298, "b": 4.274, "c": 6.258, "beta": 108.29}, "sites": [["Bi", "2a", 0, 0, 0], ["Bi", "2a", 0.3447, 0, 0.8982], ["Sn", "2a", 0.0152, 0, 0.5127], ["Sn", "2a", 0.7004, 0, 0.2456], ["Se", "2a", 0.3313, 0, 0.3981], ["Se", "2a", 0.6487, 0, 0.626]], "relaxed_in": "r²SCAN+rVV10", "starting_structure": "a calculated one from the Alexandria database"}, "ground_state": {"method": "r²SCAN+rVV10", "program": "dft", "energy_above_hull_meV_per_atom": 66, "magnetic_order": "none"}, "notes_on_the_results": {"notes": ["By Löwdin's projections in the DFT code, Sn1's valence shell holds 1.78 s and 1.98 p electrons, of which the p orbital along the axis of Vzz holds 0.78 electrons, and the two across it 0.60 each on average; Sn2's valence shell holds 1.80 s and 1.92 p electrons, of which the p orbital along the axis of Vzz holds 0.72 electrons, and the two across it 0.60 each on average. These counts move charge from anions to cations, so they compare only between sites with like neighbours, and to about 0.03 electron. In our tests an imbalance of under 0.2 electron followed the gradient poorly. In a few test crystals an s electron was worth about +3.6 mm/s of shift, and a p electron −0.4.", "The remaining notes are on the crystal's structure and ground state.", "The ground state's bands, in r²SCAN+rVV10, touch or overlap only slightly, and that functional can close a real gap."]}, "run_times": {"this_property": ["r²SCAN+rVV10 single point with electric field gradients (6 atoms, 2,496 k-points): 91 s on 16 vCPUs (Intel Xeon).", "r²SCAN+rVV10 single point with electric field gradients on a coarser k-mesh as a check (6 atoms, 1,125 k-points): 2.1 min on 4 vCPUs (Intel Xeon).", "r²SCAN+rVV10 single point (6 atoms, 243 k-points): 32 s on 4 vCPUs (Intel Xeon).", "Together these used 35 vCPU-minutes."]}}